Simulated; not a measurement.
{"formula": "ZnIn", "space_group": "Pm-3m", "property": "Bader charges", "method": {"name": "r²SCAN, with Bader's analysis of the density", "program": "our DFT code", "known_error": "In our tests on over 100 crystals, our DFT code's and VASP's mean charges of an element differed by 0.01 e in the median, and by about 0.3 e at most, in perchlorates, where our DFT code's match a calculation with all the electrons."}, "notes": ["A Bader charge is not an oxidation state: in a salt it's usually smaller, and in an alloy it also counts how the atoms share the space.", "Our own script averages the atoms' charges, and gives any maximum of the density on a bond between two like atoms of a non-metal or metalloid to those atoms.", "Electrons between the atoms, as in an electride, count as an atom's unless the density has a maximum there."], "values": {"mean_charges_e": {"Zn": -0.09, "In": 0.09}, "mean_basin_volumes_Å3": {"Zn": 18.4, "In": 23.0}}, "structure": {"cell": {"a": 3.459}, "sites": [["Zn", "1a", 0, 0, 0], ["In", "1b", 0.5, 0.5, 0.5]], "relaxed_in": "r²SCAN", "starting_structure": "a guess, made by putting other elements into a known structure and scaling its cell"}, "ground_state": {"method": "r²SCAN", "program": "our DFT code", "energy_above_hull_meV_per_atom": 181, "magnetic_order": "none"}, "notes_on_the_results": {"notes": ["The remaining notes are on the crystal's structure and ground state.", "Another structure of this formula, one from OQMD in space group P6_3/mmc, lies 157 meV per atom below the crystal."]}, "run_times": {"this_property": ["Our DFT code, r²SCAN single point with Bader charges (2 atoms, 5,324 k-points): 6 s on 4 vCPUs (Intel Xeon)."]}}